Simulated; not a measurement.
{"molecule": "TiH2Cl", "what": "How chlorodihydridotitanium ionises, takes up an electron and breaks into ions, in the gas", "formula": "H2ClTi", "about": "Each species is calculated as one molecule in vacuum, in its lowest form found. Molecules are chosen to fill series, and some have never been made.", "series": ["The ions of MH2Cl, in the gas", "The ions of TiClX2, in the gas", "The ions of TiH2X, in the gas", "The ions of TiHₙCl, in the gas", "The ions of TiH₃₋ₙClₙ, in the gas", "The ions of TiH2Clₙ, in the gas", "Ions by the loss of H from MH2Cl, in the gas", "Ions by the loss of X from TiClX2, in the gas", "Ions by the loss of H from TiH2X, in the gas", "Ions by the loss of H from TiHₙCl, in the gas", "Ions by the loss of H from TiH₃₋ₙClₙ, in the gas", "Ions by the loss of H from TiH2Clₙ, in the gas", "Ions by the loss of Cl from MH2Cl, in the gas", "Ions by the loss of Cl from TiClX2, in the gas", "Ions by the loss of X from TiH2X, in the gas", "Ions by the loss of Cl from TiHₙCl, in the gas", "Ions by the loss of Cl from TiH₃₋ₙClₙ, in the gas"], "method": {"program": "PySCF 2.15.1, with density fitting. Our own code converges most of its orbitals, by direct minimisation, moves the atoms, and does some of its sums in a faster order.", "structures": "Relaxed in ωB97X-D3(BJ) and def2-TZVP (def2-SVP on C and H past 12 atoms), with core potentials beyond Kr, and with diffuse s and p functions for an anion. Differences of its forces gave the harmonic vibrations. Hirshfeld's charges and spins rest on spherical, spin-restricted Hartree–Fock atoms in their ground configurations, with fractional fillings.", "search": "A neutral's shapes, conformers and spins were searched with the learned potential OrbMol-v2, and then with DFT. Each ion was relaxed in its likely spins, first in def2-SVP, from the neutral's structure, from forms that the potential proposed and, with up to 8 atoms, from stretched and bent ones. It's the lowest form that any start reached, even if its bonds changed. Other isomers weren't searched for, and may lie lower.", "energies": "Differences of single points on those structures, with all electrons and scalar relativity (X2C), in x2c-TZVPPall with diffuse s, p and d functions (on H, x2c-TZVPall with a diffuse s). Each electronic state is the lowest found in ωB97X-D3(BJ), and the other methods start from it. Open shells are unrestricted, and so is a singlet where that was found to lower it. The main method is ωB97M-V, whose VV10 term is added after convergence, and B2GP-PLYP is a double hybrid. Each species has the spin that is lowest in ωB97M-V, unless all three other functionals put another lower. PBE0, and r²SCAN more so, tend to spread a hole or an extra electron too widely, which makes such ions too stable. An anion counts only if it holds its electron, in ωB97M-V and at its own structure, since the energy of one that doesn't depends on the basis.", "CCSD(T)": "On BHandHLYP's determinant of the same state, in x2c-QZVPPall with diffuse s to f functions (on H, x2c-TZVPPall with diffuse s and p). The empty orbitals are cut to the natural ones with fillings over about 10⁻⁴, and MP2 adds the rest. The valence is correlated, with the outer core of groups 1 to 12 and the filled d shell of groups 13 and 14. It isn't extrapolated to a complete basis.", "shared_terms": "Every method's value includes the same spin–orbit shift, from two-component X2C with Boettger's screening, in a split-valence basis, with 30% exact and 70% non-collinear Slater exchange, whose spin part is scaled where a transition metal's spin would otherwise change. In tests that scaling itself lowered a state by up to 0.14 eV (2% of an ionisation energy), and which states had it isn't recorded. The shift can also miss much of a degenerate level's lowering, which matters most in small radicals of heavy metals. Adiabatic values and thresholds are for 0 K, with the same unscaled zero-point energies. Vertical ones have none. An affinity is positive where the anion lies below the neutral.", "neutrals_whose_search_was_refined_in_PBE0-D3(BJ)_in_dft": ["TiH2"]}, "checks_against_measurements": ["On 24 measured vertical ionisation energies of transition metals' compounds (d⁰ and d¹⁰ halides and oxides, metallocenes and two carbonyls), ωB97M-V is off by a mean of 0.22 eV (2.3%), which passes the limit of 5% that was set beforehand, as do its trends. It had no case like this one, so this counts as unchecked.", "On 23 measured adiabatic ionisation energies of transition metals' compounds (small oxides, carbonyls, Cp compounds and three monofluorides), ωB97M-V is off by a mean of 0.22 eV (2.9%), which passes the limit of 5% that was set beforehand, as do its trends. It had no case like this one, so this counts as unchecked.", "On 36 measured adiabatic electron affinities of transition metals' compounds (mostly oxides and carbonyls, with only two halides), ωB97M-V is off by a mean of 0.20 eV (9.8%), which passes the limit of 12% that was set beforehand, as do its trends. It had no case like this one, so this counts as unchecked.", "On 14 measured vertical detachment energies (two thirds of them of metal halides' closed-shell anions), ωB97M-V is off by a mean of 0.13 eV (2.7%), but that is too few to judge. It gave no value for 1 more. Its mean signed error is -2.0%, and its largest is 0.22 eV. Its differences between related molecules are 17% off, and 5 of the 5 that are clearly not zero have the right sign. The other methods' mean errors are PBE0-D3(BJ) 11.1% on 14, r²SCAN-D4 15.0% on 14, B2GP-PLYP-D3(BJ) 5.4% on 14, CCSD(T) 1.2% on 14.", "On 16 measured thresholds of dissociative ionisation (of halomethanes, three hydrides and three carbonyls), ωB97M-V is off by a mean of 0.25 eV (2.1%), which passes the limit of 3% that was set beforehand, as do its trends. It had no case like this one, so this counts as unchecked.", "Vertical affinities and the other thresholds have no check of their own."], "check_of_the_search": "120 of these molecules, of up to 25 atoms, were drawn at random and calculated again from other starts, with twice the search. Of 63 main-group ones, 59 kept their ionisation energies and adiabatic affinity within 0.05 eV (about 0.5% of an ionisation energy), and in 1 a value changed by over 0.2 eV or only one search found the ion. Of 57 with a transition metal, 54 kept their ionisation energies and adiabatic affinity within 0.05 eV (about 0.5% of an ionisation energy), and in none a value changed by over 0.2 eV or only one search found the ion.", "check_in_a_second_code": "Psi4 1.11 repeated ωB97M-V's single points for 56 small molecules drawn at random, from its own first guess and with no search for the electronic state. Of 99 adiabatic ionisation energies and affinities, 88 agree within 0.02 eV (about 0.2% of an ionisation energy, or 1% of an affinity), and 9 differ by over 0.1 eV. In 8 of those Psi4's total energies are the higher, as they would be if it stopped in a higher state. The median difference is 0.3 meV. ", "doubts": ["Some of these results are doubtful; see the notes after them."], "ionisation": {"vertical_ionisation_energy": {"eV": {"ωB97M-V": 9.11, "PBE0-D3(BJ)": 8.99, "r²SCAN-D4": 8.78, "B2GP-PLYP-D3(BJ)": 8.99, "CCSD(T)": 8.95}, "agreement": "They agree on its sign, and span 0.33 eV (4% of ωB97M-V's).", "of_which_eV": {"spin–orbit": 0.0}}, "adiabatic_ionisation_energy": {"the_ion_is": "rearranged", "eV": {"ωB97M-V": 7.41, "PBE0-D3(BJ)": 7.38, "r²SCAN-D4": 7.51, "B2GP-PLYP-D3(BJ)": 7.37, "CCSD(T)": 7.6}, "agreement": "They agree on its sign, and span 0.23 eV (3% of ωB97M-V's).", "of_which_eV": {"zero-point": 0.09, "spin–orbit": 0.0}}, "the_ion's_relaxation_from_the_neutral's_structure_in_ωB97M-V_eV": -1.79, "the_orbital_that_is_emptied_in_ωB97M-V": {"percent_on": {"Ti 3d": 73, "Ti 4s": 15, "H 1s": 5, "beyond the free atoms' filled and partly filled shells": 6}, "rms_radius_Å": 1.2, "without_that_electron_it_is_a": "singlet"}, "notes": ["TiH2Cl⁺ has 1 new H–H contact at a bonding distance (0.77 Å).", "A spectrum is unlikely to show the adiabatic value, since that form is so unlike the neutral, and a barrier may lie between them."]}, "attachment": {"vertical_electron_affinity": {"eV": {"ωB97M-V": 1.26, "PBE0-D3(BJ)": 1.26, "r²SCAN-D4": 1.23, "B2GP-PLYP-D3(BJ)": 1.15, "CCSD(T)": 1.19}, "agreement": "They agree on its sign, and span 0.11 eV (9% of ωB97M-V's).", "of_which_eV": {"spin–orbit": 0.0}}, "adiabatic_electron_affinity": {"eV": {"ωB97M-V": 1.61, "PBE0-D3(BJ)": 1.56, "r²SCAN-D4": 1.49, "B2GP-PLYP-D3(BJ)": 1.47, "CCSD(T)": 1.46}, "agreement": "They agree on its sign, and span 0.15 eV (9% of ωB97M-V's).", "of_which_eV": {"zero-point": 0.05, "spin–orbit": 0.0}}, "anion's_vertical_detachment_energy": {"eV": {"ωB97M-V": 1.89, "PBE0-D3(BJ)": 1.84, "r²SCAN-D4": 1.78, "CCSD(T)": 1.77}, "of_which_eV": {"spin–orbit": 0.0}}, "the_ion's_relaxation_from_the_neutral's_structure_in_ωB97M-V_eV": -0.29, "the_extra_electron's_orbital_in_the_relaxed_anion_in_ωB97M-V": {"percent_on": {"Ti 3d": 97}, "rms_radius_Å": 1.1, "without_that_electron_it_is_a": "doublet"}}, "breaking": {"a_threshold_is": "The least energy that an electron has to bring, for two parts at rest in their lowest forms. An ion can appear later than that, since no barrier or rate of breaking is calculated, and attachment happens only at the molecule's resonances, which aren't calculated either. A negative threshold means that the step gives out energy. To break a bond into neutrals or an ion pair, an electron usually has to excite the molecule first, which can take several eV more than the energy given. Only the breaks that are listed were calculated, and another, such as one within a ligand or the loss of H2 or HX, may need less.", "breaks": [{"parts": [{"species": "TiHCl", "name": "chlorohydridotitanium", "spins": {"TiHCl": "triplet", "TiHCl⁺": "doublet", "TiHCl⁻": "quartet"}, "in_ωB97M-V_eV": {"adiabatic ionisation energy": 7.81}}, {"species": "H", "name": "hydrogen atom", "spins": {"H": "doublet", "H⁺": "singlet", "H⁻": "singlet"}, "in_ωB97M-V_eV": {"adiabatic ionisation energy": 13.45, "adiabatic electron affinity": 0.76}}], "thresholds": [{"bond dissociation energy at 0 K": "TiH2Cl → TiHCl + H", "eV": {"ωB97M-V": 2.49, "PBE0-D3(BJ)": 2.4, "r²SCAN-D4": 2.54, "B2GP-PLYP-D3(BJ)": 2.44, "CCSD(T)": 2.62}, "agreement": "They agree on its sign, and span 0.22 eV (9% of ωB97M-V's).", "of_which_eV": {"zero-point": -0.17, "spin–orbit": 0.0}}, {"dissociative ionisation": "e⁻ + TiH2Cl → TiHCl⁺ + H + 2 e⁻", "eV": {"ωB97M-V": 10.31, "PBE0-D3(BJ)": 10.19, "r²SCAN-D4": 10.27, "B2GP-PLYP-D3(BJ)": 10.26, "CCSD(T)": 10.4}, "agreement": "They agree on its sign, and span 0.21 eV (2% of ωB97M-V's).", "of_which_eV": {"zero-point": -0.14, "spin–orbit": 0.0}, "dissociation_energy_of_TiH2Cl⁺_into_these_in_ωB97M-V_eV": 2.9}, {"dissociative ionisation": "e⁻ + TiH2Cl → TiHCl + H⁺ + 2 e⁻", "eV": {"ωB97M-V": 15.95, "PBE0-D3(BJ)": 16.04, "r²SCAN-D4": 16.15, "B2GP-PLYP-D3(BJ)": 16.02, "CCSD(T)": 16.22}, "agreement": "They agree on its sign, and span 0.27 eV (2% of ωB97M-V's).", "of_which_eV": {"zero-point": -0.17, "spin–orbit": 0.0}, "dissociation_energy_of_TiH2Cl⁺_into_these_in_ωB97M-V_eV": 8.54}, {"dissociative attachment": "e⁻ + TiH2Cl → TiHCl⁻ + H", "eV": {"ωB97M-V": 1.58, "PBE0-D3(BJ)": 1.39, "r²SCAN-D4": 1.46, "B2GP-PLYP-D3(BJ)": 1.61}, "of_which_eV": {"zero-point": -0.2, "spin–orbit": 0.0}, "dissociation_energy_of_TiH2Cl⁻_into_these_in_ωB97M-V_eV": 3.19}, {"dissociative attachment": "e⁻ + TiH2Cl → TiHCl + H⁻", "eV": {"ωB97M-V": 1.73, "PBE0-D3(BJ)": 1.82, "r²SCAN-D4": 1.86, "B2GP-PLYP-D3(BJ)": 1.93, "CCSD(T)": 1.9}, "agreement": "They agree on its sign, and span 0.20 eV (12% of ωB97M-V's).", "of_which_eV": {"zero-point": -0.17, "spin–orbit": 0.0}, "dissociation_energy_of_TiH2Cl⁻_into_these_in_ωB97M-V_eV": 3.34}, {"ion pair": "e⁻ + TiH2Cl → TiHCl⁺ + H⁻ + e⁻", "eV": {"ωB97M-V": 9.54, "PBE0-D3(BJ)": 9.61, "r²SCAN-D4": 9.59, "B2GP-PLYP-D3(BJ)": 9.75, "CCSD(T)": 9.68}, "agreement": "They agree on its sign, and span 0.21 eV (2% of ωB97M-V's).", "of_which_eV": {"zero-point": -0.14, "spin–orbit": 0.0}}]}, {"parts": [{"species": "TiH2", "name": "titanium dihydride", "spins": {"TiH2": "triplet", "TiH2⁺": "quartet", "TiH2⁻": "quartet"}, "in_ωB97M-V_eV": {"adiabatic ionisation energy, to TiH2⁺ (rearranged)": 6.9, "adiabatic electron affinity": 0.54}, "notes": ["TiH2⁺ has 1 new H–H contact at a bonding distance (0.77 Å).", "In the search's def2-SVP, the lowest form with the neutral's bonds is a doublet 0.9 eV higher, which may not be a minimum."]}, {"species": "Cl", "name": "chlorine atom", "spins": {"Cl": "doublet", "Cl⁺": "triplet", "Cl⁻": "singlet"}, "in_ωB97M-V_eV": {"adiabatic ionisation energy": 12.99, "adiabatic electron affinity": 3.59}}], "thresholds": [{"bond dissociation energy at 0 K": "TiH2Cl → TiH2 + Cl", "eV": {"ωB97M-V": 4.65, "PBE0-D3(BJ)": 4.65, "r²SCAN-D4": 4.8, "B2GP-PLYP-D3(BJ)": 4.71, "CCSD(T)": 4.84}, "agreement": "They agree on its sign, and span 0.19 eV (4% of ωB97M-V's).", "of_which_eV": {"zero-point": -0.08, "spin–orbit": -0.04}}, {"dissociative ionisation": "e⁻ + TiH2Cl → TiH2⁺ (rearranged) + Cl + 2 e⁻", "eV": {"ωB97M-V": 11.55, "PBE0-D3(BJ)": 11.5, "r²SCAN-D4": 11.7, "B2GP-PLYP-D3(BJ)": 11.53, "CCSD(T)": 11.95}, "agreement": "They agree on its sign, and span 0.45 eV (4% of ωB97M-V's).", "of_which_eV": {"zero-point": 0.08, "spin–orbit": -0.04}, "dissociation_energy_of_TiH2Cl⁺_into_these_in_ωB97M-V_eV": 4.14}, {"dissociative ionisation": "e⁻ + TiH2Cl → TiH2 + Cl⁺ + 2 e⁻", "eV": {"ωB97M-V": 17.64, "PBE0-D3(BJ)": 17.62, "r²SCAN-D4": 17.83, "B2GP-PLYP-D3(BJ)": 17.6, "CCSD(T)": 17.74}, "agreement": "They agree on its sign, and span 0.23 eV (1% of ωB97M-V's).", "of_which_eV": {"zero-point": -0.08, "spin–orbit": -0.01}, "dissociation_energy_of_TiH2Cl⁺_into_these_in_ωB97M-V_eV": 10.23}, {"dissociative attachment": "e⁻ + TiH2Cl → TiH2⁻ + Cl", "eV": {"ωB97M-V": 4.11, "PBE0-D3(BJ)": 3.99, "r²SCAN-D4": 4.12, "B2GP-PLYP-D3(BJ)": 4.2, "CCSD(T)": 4.25}, "agreement": "They agree on its sign, and span 0.26 eV (6% of ωB97M-V's).", "of_which_eV": {"zero-point": -0.12, "spin–orbit": -0.04}, "dissociation_energy_of_TiH2Cl⁻_into_these_in_ωB97M-V_eV": 5.72}, {"dissociative attachment": "e⁻ + TiH2Cl → TiH2 + Cl⁻", "eV": {"ωB97M-V": 1.07, "PBE0-D3(BJ)": 1.13, "r²SCAN-D4": 1.23, "B2GP-PLYP-D3(BJ)": 1.2, "CCSD(T)": 1.32}, "agreement": "They agree on its sign, and span 0.25 eV (23% of ωB97M-V's).", "of_which_eV": {"zero-point": -0.08, "spin–orbit": 0.0}, "dissociation_energy_of_TiH2Cl⁻_into_these_in_ωB97M-V_eV": 2.67}, {"ion pair": "e⁻ + TiH2Cl → TiH2⁺ (rearranged) + Cl⁻ + e⁻", "eV": {"ωB97M-V": 7.97, "PBE0-D3(BJ)": 7.99, "r²SCAN-D4": 8.13, "B2GP-PLYP-D3(BJ)": 8.02, "CCSD(T)": 8.43}, "agreement": "They agree on its sign, and span 0.46 eV (6% of ωB97M-V's).", "of_which_eV": {"zero-point": 0.08, "spin–orbit": 0.0}}]}], "notes": ["In ωB97M-V the lowest dissociative ionisation here is e⁻ + TiH2Cl → TiHCl⁺ + H + 2 e⁻, at 10.31 eV. It's the lowest in the other methods too.", "In ωB97M-V the lowest dissociative attachment here is e⁻ + TiH2Cl → TiH2 + Cl⁻, at 1.07 eV. It's the lowest in the other methods too."]}, "structures": [{"species": "TiH2Cl", "spin": "doublet", "⟨S²⟩_in_ωB97M-V": 0.76, "starts_relaxed": {"by the learned potential": 16, "by DFT": 5}, "in_ωB97X-D3(BJ)": {"parts": [{"part": "Ti", "count": 1, "Hirshfeld_charge_e": 0.53, "Hirshfeld_spin": 1.03}, {"part": "H", "count": 2, "distances_Å": {"Ti–H": 1.724}, "Hirshfeld_charge_e": -0.17, "Hirshfeld_spin": -0.02}, {"part": "Cl", "count": 1, "distances_Å": {"Ti–Cl": 2.205}, "Hirshfeld_charge_e": -0.2, "Hirshfeld_spin": 0.01}], "angles_degrees": {"Cl–Ti–H": [120], "H–Ti–H": [119]}, "zero_point_energy_eV": 0.31, "harmonic_wavenumbers_cm⁻¹": "80 333 433 660 1728 1767", "atoms_Å": "Ti 0.000 0.000 0.000; H 0.379 -1.679 0.095; H -1.565 0.483 -0.538; Cl 1.497 1.511 0.583"}}, {"species": "TiH2Cl⁺", "spin": "triplet", "⟨S²⟩_in_ωB97M-V": 2.0, "spins_relaxed": ["singlet", "triplet"], "electronic_energies_of_other_low_spins_over_this_one_eV": {"singlet": {"ωB97M-V": 0.4, "PBE0-D3(BJ)": 0.4, "r²SCAN-D4": 0.42, "B2GP-PLYP-D3(BJ)": 0.44, "note": "This is a mixture of spins (⟨S²⟩ is 0.95 in ωB97M-V), so the pure singlet's gap may differ much. It's probably about twice as large."}}, "starts_relaxed": {"by the learned potential": 24, "by DFT": 16}, "in_ωB97X-D3(BJ)": {"parts": [{"part": "Ti", "count": 1, "Hirshfeld_charge_e": 0.92, "Hirshfeld_spin": 1.9}, {"part": "H", "count": 2, "distances_Å": {"Ti–H": 2.119}, "Hirshfeld_charge_e": 0.1, "Hirshfeld_spin": 0.03}, {"part": "Cl", "count": 1, "distances_Å": {"Ti–Cl": 2.175}, "Hirshfeld_charge_e": -0.12, "Hirshfeld_spin": 0.04}], "angles_degrees": {"Cl–Ti–H": [110, 111], "H–Ti–H": [21]}, "zero_point_energy_eV": 0.404, "harmonic_wavenumbers_cm⁻¹": "141 199 490 626 954 4103", "atoms_Å": "Ti 0.000 0.000 0.000; H 0.022 -1.506 -1.491; H -0.592 -1.104 -1.709; Cl 1.268 1.671 -0.576"}}, {"species": "TiH2Cl⁻", "spin": "triplet", "⟨S²⟩_in_ωB97M-V": 2.01, "spins_relaxed": ["singlet", "triplet"], "electronic_energies_of_other_low_spins_over_this_one_eV": {"singlet": {"ωB97M-V": 0.32, "PBE0-D3(BJ)": 0.32, "r²SCAN-D4": 0.28, "B2GP-PLYP-D3(BJ)": 0.33, "note": "This is a mixture of spins (⟨S²⟩ is 0.94 in ωB97M-V), so the pure singlet's gap may differ much. It's probably about twice as large."}}, "starts_relaxed": {"by the learned potential": 40, "by DFT": 16}, "in_ωB97X-D3(BJ)": {"parts": [{"part": "Ti", "count": 1, "Hirshfeld_charge_e": -0.03, "Hirshfeld_spin": 1.94}, {"part": "H", "count": 2, "distances_Å": {"Ti–H": 1.849}, "Hirshfeld_charge_e": -0.28, "Hirshfeld_spin": 0.02}, {"part": "Cl", "count": 1, "distances_Å": {"Ti–Cl": 2.371}, "Hirshfeld_charge_e": -0.41, "Hirshfeld_spin": 0.03}], "angles_degrees": {"Cl–Ti–H": [125], "H–Ti–H": [110]}, "zero_point_energy_eV": 0.256, "harmonic_wavenumbers_cm⁻¹": "280 305 320 528 1340 1353", "atoms_Å": "Ti 0.000 0.000 0.000; H 0.239 -1.824 -0.187; H -1.737 0.469 -0.430; Cl 1.679 1.520 0.702"}}], "notes_on_the_results": {"doubts": ["ωB97M-V is 0.46 eV from CCSD(T) for e⁻ + TiH2Cl → TiH2⁺ (rearranged) + Cl⁻ + e⁻ (and over 0.35 eV for 1 more threshold), so the main value is unsure.", "The methods disagree on the spin of TiHCl⁻: the doublet is lower in ωB97M-V, by up to 0.10 eV. The relaxed TiHCl⁻ is taken as the quartet in every method.", "The doublet of TiH2⁻ lies too close to its quartet to be sure of its spin."]}, "run_times": ["search over shapes, conformers and spins, with the learned potential OrbMol-v2, 2 runs (3 to 4 atoms): 13 to 14 s each on 4 vCPUs (AMD EPYC).", "ωB97X-D3(BJ) relaxations of a neutral species, with its vibrations, and its single points in four functionals and with spin–orbit coupling, and its ions at that structure, its Hartree–Fock orbitals and its dipole in small fields, in PySCF, 5 runs (1 to 4 atoms): 6 to 712 s each on 4 vCPUs (AMD EPYC).", "CCSD(T) in a quadruple-zeta basis, in PySCF, 3 runs (4 atoms): 81 to 273 s each on 8 vCPUs (AMD EPYC, Intel Xeon).", "search over the ions' shapes, conformers and spins, with the learned potential OrbMol-v2, 3 runs (3 to 4 atoms): 17 to 30 s each on 4 vCPUs (AMD EPYC, Intel Xeon).", "ωB97X-D3(BJ) relaxations of a cation, with its vibrations, and its single points in four functionals and with spin–orbit coupling, in PySCF, 5 runs (1 to 4 atoms): 4 to 528 s each on 4 vCPUs (AMD EPYC, Intel Xeon).", "ωB97X-D3(BJ) relaxations of an anion, with its vibrations, and its single points in four functionals and with spin–orbit coupling, in PySCF, 5 runs (1 to 4 atoms): 4 to 338 s each on 4 vCPUs (AMD EPYC).", "CCSD(T) in a quadruple-zeta basis, in PySCF, 12 runs (1 to 3 atoms): 4 to 230 s each on 4 vCPUs (AMD EPYC, Intel Xeon)."]}